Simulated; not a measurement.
{"formula": "SrAu2Ga2", "space_group": "P4/nmm", "property": "orbital make-up of the electronic states", "method": {"name": "r²SCAN, with Löwdin's projections of the states", "program": "our DFT code", "known_error": "In our tests on 61 crystals, our DFT code and VASP agreed within 0.05 eV on a centre and 1 point on a share nine times in ten, but another choice of orbitals often changes a share by 10 to 60% of itself, and typically moves a centre by 0.1 eV, or by 0.3 for an early metal's d and 0.7 for a metal's p."}, "notes": ["Our DFT code projects the states on free atoms' orbitals, made orthogonal by Löwdin's method, and our own script averages over energy, so counts and shares are approximate.", "A shell's centre is the mean energy of the middle 80% of its filled states, over all its element's atoms, and its marks are the means around their 10% and 90% points. Its count includes its share of the bonds, so a formally empty shell has one too.", "Energies are from the Fermi level, and states are counted down to −12 eV, or −17 for Ga 4s and Ga 4p. A shell may have gaps between its marks, so its centre is a mean and needn't be a level. Weight in a distant band can pull a mark far out, and the centre too.", "Densities of states are of both spins, and are converged to about 5%, except beside narrow peaks and in dips. Those at the Fermi level are averaged over about 0.1 eV, so beside a steep edge they take in its tail.", "The rest of the states lies in shells that aren't named, such as most elements' outer s, or in no orbital, as between the atoms. Most metals' empty p shells aren't projected on, so their neighbours' counts and shares take in part of that weight.", "The empty d shell of Sr is projected on for the shares, and not for the counts.", "The d shell of Sr is wide enough to take in part of the neighbours' states, so its weight at the Fermi level can be too high.", "These states are calculated without spin–orbit coupling, which would split Au 5d."], "values": {"filled_shells": {"Au 5d": {"electrons_per_atom": 9.6, "centre_eV": -5.07, "lower_mark_eV": -6.2, "upper_mark_eV": -3.8}, "Ga 4s": {"electrons_per_atom": 1.4, "centre_eV": -6.31, "lower_mark_eV": -9.0, "upper_mark_eV": -1.5}, "Ga 4p": {"electrons_per_atom": 2.5, "centre_eV": -3.0, "lower_mark_eV": -6.7, "upper_mark_eV": -0.3}}, "states_at_the_fermi_level_per_eV_per_atom": 0.41, "mean_states_per_eV_per_atom_in_ranges_from_the_fermi_level": {"−1.5 to 0 eV": 0.41, "−0.3 to 0 eV": 0.46, "0 to 0.3 eV": 0.38, "0 to 1.5 eV": 0.36}, "shares_at_the_fermi_level_percent": {"Ga 4p": 52, "Sr 4d": 24, "Au 5d": 10, "Ga 4s": 5, "the rest": 10}, "states_at_the_fermi_level_per_eV_per_atom_of_its_element": {"Sr 4d": 0.49, "Au 5d": 0.098, "Ga 4s": 0.053, "Ga 4p": 0.53}}, "structure": {"origin_choice": 2, "cell": {"a": 4.512, "c": 10.5}, "sites": [["Sr", "2c", 0.25, 0.25, 0.2509], ["Au", "2a", 0.75, 0.25, 0], ["Au", "2c", 0.25, 0.25, 0.6286], ["Ga", "2b", 0.75, 0.25, 0.5], ["Ga", "2c", 0.25, 0.25, 0.8742]], "relaxed_in": "r²SCAN", "starting_structure": "a calculated one from the Materials Project"}, "ground_state": {"method": "r²SCAN", "program": "our DFT code", "energy_above_hull_meV_per_atom": 0, "magnetic_order": "none"}, "notes_on_the_results": {"notes": ["Within 1.5 eV of the Fermi level the density of states, per eV and atom and averaged over about 0.1 eV, is highest (0.51) at −0.35 eV. Within 1.5 eV of the Fermi level it is lowest (0.30) at +1.30 eV."]}, "run_times": {"this_property": ["Our DFT code, r²SCAN single point with density of states, 2 runs (10 atoms, 256 k-points, 1,575-point k-mesh for the density of states): 16 to 32 s each on 16 vCPUs.", "Of these, the runs added for the analysis of the shells (methods run: r²SCAN) used 4.3 vCPU-minutes.", "Of these, the runs added for the analysis of the Fermi level (methods run: r²SCAN) used 8.5 vCPU-minutes.", "A calculation may also rest on runs that weren't added for it."]}}